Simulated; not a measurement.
{"formula": "MnF4", "space_group": "P4_2/mnm", "property": "refractive index and optical absorption", "method": {"name": "r²SCAN+U+rVV10 by independent particles, moved to HSE06's gap, without excitons, local fields, phonons or spin–orbit coupling", "program": "dft", "known_error": "We have no test on magnets, and in our tests on 54 other crystals with direct gaps over 1.2 eV, it missed the refractive index measured below the gap by 3% on average."}, "notes": ["In a magnet one shift for all transitions is crude, and those within an ion's own shell, which colour many such crystals, are missing. Local fields would lower the index and the absorption most for light polarised perpendicular to its chains.", "The onsets share the error of HSE06's gap. In our tests on 44 magnetic insulators of 3d metals, HSE06 missed the measured gap, mostly an edge of absorption, by 0.7 eV on average, and was usually too wide.", "The remaining notes are on the crystal's structure and ground state.", "In our tests on five chlorides and bromides, the gap in r²SCAN with a U was up to 1.5 eV too narrow. We have tested no fluoride, whose gap may be several eV too narrow.", "r²SCAN+U+rVV10 can choose the wrong magnetic order, or give one to a crystal that really has none."], "caution": "The crystal's structure or ground state is in some doubt; see the notes after the results.", "values": {"refractive_index_at_long_wavelengths": 1.74, "electronic_permittivity": 3.02, "refractive_index_at_589_nm": 1.78, "refractive_index_at_589_nm_by_polarisation": {"across c": 1.82, "along c": 1.67}, "birefringence_at_long_wavelengths": 0.14, "birefringence_at_589_nm": 0.15, "abbe_number": 26, "onset_of_direct_absorption_at_1_per_μm_eV": 3.88, "onset_above_band_gap_eV": 0.07, "onset_of_direct_absorption_at_10_per_μm_eV": 5.3, "direct_absorption_at_589_nm_per_μm": 0, "efficiency_of_an_ideal_solar_cell_0.5_μm_thick_by_direct_absorption_percent": 0.1}, "structure": {"cell": {"a": 7.931, "c": 3.704}, "sites": [["Mn", "4f", 0.1343, 0.1343, 0], ["F", "4g", 0.1058, 0.8942, 0], ["F", "4g", 0.3757, 0.6243, 0], ["F", "8i", 0.122, 0.349, 0]], "relaxed_in": "r²SCAN+U+rVV10 (U = 1.7 eV on Mn)", "starting_structure": "a guess, made by putting other elements into another crystal's structure, and relaxing or resizing it with learned potentials"}, "ground_state": {"method": "r²SCAN+U+rVV10", "program": "dft", "energy_above_hull_meV_per_atom": 36, "magnetic_order": "antiferromagnetic"}, "notes_on_the_results": {"notes": ["Every transition is moved up by 1.63 eV, which makes the least direct gap 3.81 eV, as in HSE06. That is also its band gap.", "The transition across r²SCAN+U+rVV10's least direct gap is forbidden or nearly so: its Kane energy 2|p|²/m is under 0.01 eV. The first transition at that point whose mean Kane energy is 1 eV or more lies 1.90 eV higher.", "Some polarisation reaches 1 per μm at 3.87 eV, and at 4.12 eV all of them do, a spread of 0.25 eV. By axis, it is first reached at 3.87 eV across c and 4.12 eV along c. In between, the strongest absorption falls back to 1.4 per μm, at 4.11 eV.", "Up to 11 eV, the mean ε₂, smoothed by 0.1 eV, has peaks of 0.52 at 4.5 eV, 4.3 at 6.5 eV, 4.4 at 7.2 eV and 4.8 at 8.4 eV.", "The remaining notes are on the crystal's structure and ground state.", "The crystal lies 36 meV per atom above another structure of this formula, one from the Materials Project in space group I4_1/a.", "In rougher runs, whose k-points may differ, another magnetic order lies only 2.3 meV per Mn above the one that is given, and has a gap in r²SCAN+U+rVV10 that is about 0.8 eV narrower."]}, "run_times": {"this_property": ["HSE06 single point with band energies (40 atoms, 3×3×3 k-mesh, bands at 4 k-points, spin-polarised): 76 s on 32 vCPUs (AMD EPYC).", "r²SCAN+U+rVV10 single point with independent-particle optics (40 atoms, 96 k-points, 48-point k-mesh for the optics, 319 bands, k·p interpolation between the k-points, spin-polarised): 2.8 min on 16 vCPUs (AMD EPYC).", "r²SCAN+U+rVV10 single point with independent-particle optics (40 atoms, 96 k-points, 1 k-point for the optics, 94 empty bands, spin-polarised): 66 s on 16 vCPUs (AMD EPYC).", "Together these used 1.7 vCPU-hours."]}}